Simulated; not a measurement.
{"formula": "Sr2YCu2CoO7", "space_group": "Fmmm", "property": "magnetic ground state among collinear orders", "method": {"name": "r²SCAN+U (U = 3 eV on Cu and 2.3 eV on Co)", "program": "dft", "known_error": "On oxides and halides with a U in our tests, it told rightly whether a magnet has a net moment or is an antiferromagnet in 158 of 184, missed measured ordered moments by 0.3 μB on average, and gave an order to 10 of 11 that really have none. Its competing phases and elements may have used any of our builds. Put on one zero, their energies agreed within 0.13 meV per atom in nine of ten, but about one magnetic run in fifty ended in another state."}, "notes": ["The moments are spins alone, and a site's is that within a sphere whose radius is about 0.4 of its atom's shortest bond.", "A label such as O1 counts that element's sites, in the structure's order.", "In our tests on ten oxides and oxychlorides of divalent Cu, the gap in r²SCAN with a U missed measured ones by 0.4 eV on average, and was from 1.0 too narrow to 0.4 too wide.", "Where Cu is beyond divalent, the gap and the moments can be false: r²SCAN with a U gave both to LaCuO₃, whose films are paramagnetic metals (Wang et al., arXiv:2504.07369, 2025)."], "caution": "Some of these results are doubtful; see the notes after them.", "values": {"magnetic_order": "ferrimagnetic", "kind_of_order_is_decided_in_this_method": true, "net_moment_μB_per_formula_unit": 4.0, "magnetisation_T": 0.28, "site_moments_μB": {"Cu": [0.6, -0.6], "Co": 2.77, "O1": 0.32, "O5": 0.24}, "list_of_orders": [{"order": "the ground state's order (spins opposed in none of the Co–Co pairs at 2.89 Å, all of the Cu–Cu pairs at 3.38 Å, all at 3.82 Å, all at 3.85 Å and half of the Co–Cu pairs at 4.06 Å)", "energy_meV_per_magnetic_atom": -111}, {"order": "spins opposed in none of the Co–Co pairs at 2.89 Å, none of the Cu–Cu pairs at 3.38 Å, all at 3.82 Å, all at 3.85 Å and half of the Co–Cu pairs at 4.06 Å", "energy_meV_per_magnetic_atom": -108}, {"order": "spins opposed in all of the Co–Co pairs at 2.89 Å, all of the Cu–Cu pairs at 3.38 Å, all at 3.82 Å, all at 3.85 Å and none of the Co–Cu pairs at 4.06 Å", "energy_meV_per_magnetic_atom": -104}, {"order": "spins opposed in all of the Co–Co pairs at 2.89 Å, all of the Cu–Cu pairs at 3.38 Å, all at 3.82 Å, all at 3.85 Å and all of the Co–Cu pairs at 4.06 Å", "energy_meV_per_magnetic_atom": -100}, {"order": "parallel spins", "energy_meV_per_magnetic_atom": 0}, {"order": "Co opposed to Cu (spins opposed in none of the Co–Co pairs at 2.89 Å, none of the Cu–Cu pairs at 3.38 Å, none at 3.82 Å, none at 3.85 Å and all of the Co–Cu pairs at 4.06 Å)", "energy_meV_per_magnetic_atom": 2.4}]}, "structure": {"cell": {"a": 7.648, "b": 7.693, "c": 22.888}, "sites": [["Sr", "16m", 0, 0.2396, 0.0994], ["Y", "8c", 0, 0.25, 0.25], ["Cu", "16n", 0.2493, 0, 0.3224], ["Co", "8g", 0.3108, 0, 0], ["O", "8h", 0, 0.3283, 0], ["O", "8i", 0, 0, 0.1884], ["O", "8i", 0, 0, 0.3139], ["O", "16j", 0.25, 0.25, 0.1868], ["O", "16n", 0.2322, 0, 0.0749]], "relaxed_in": "r²SCAN+U (U = 3 eV on Cu and 2.3 eV on Co)", "starting_structure": "a calculated one from the Alexandria database"}, "ground_state": {"method": "r²SCAN+U", "program": "dft", "energy_above_hull_meV_per_atom": 12}, "notes_on_the_results": {"notes": ["By their coarse meshes of k-points, the list's energies can be several meV off.", "Spins are parallel out to 2.89 Å, and opposed in all of the Cu–Cu pairs at 3.31 Å and in all at 3.81 Å. The pairs that O bridges at over 140° are Cu–O–Cu at 3.81 Å (168°) and 3.84 Å (165 to 167°), all opposed; and Co–O–Cu at 4.09 Å (157°), half opposed.", "This is the lowest state found from 27 collinear starts. The list's distances and energies, per Cu or Co atom, are from rougher runs with fewer k-points, on the structure relaxed from parallel spins. With the two compared states relaxed and with the full k-points, this state lies 115 meV per Cu or Co atom below parallel spins. The list leaves out further states, from −101 up. In the list, the states at 0 and +2.4 are metals.", "The electrons with a U may settle in several states, and this is the lowest that a search found in this cell."]}}